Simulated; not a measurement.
{"formula": "BaSrYNbO6", "space_group": "P-1", "property": "electric field gradients and quadrupole couplings", "method": {"name": "r²SCAN", "program": "dft", "known_error": "In our tests on 74 crystals, 83 quadrupole couplings of various elements lay typically 10% from the measured ones, and within 25% four times in five, though small ones can be far off."}, "notes": ["The gradients are for atoms at rest. Vzz is the tensor's principal value of largest size. A coupling is the size of eQVzz/h, for the isotope's tabulated quadrupole moment Q (Stone, IAEA, INDC(NDS)-0833, 2021). A site's number counts its element's sites in the structure's order.", "The remaining notes are on the crystal's structure and ground state.", "In a wide-gap oxide of Ti, V, Nb, Ta, Mo or W, the gap in r²SCAN is typically 0 to 15% below the measured edge of absorption, by our tests."], "caution": "Some of these results are doubtful; see the notes after them.", "structure": {"cell": {"a": 5.917, "b": 5.917, "c": 8.355, "alpha": 89.8, "beta": 89.9, "gamma": 89.63}, "sites": [["Ba", "2i", 0.0051, 0.5111, 0.2501], ["Sr", "2i", 0.5017, 0.0177, 0.2496], ["Y", "1a", 0, 0, 0], ["Y", "1h", 0.5, 0.5, 0.5], ["Nb", "1b", 0, 0, 0.5], ["Nb", "1e", 0.5, 0.5, 0], ["O", "2i", 0.0631, 0.9779, 0.7351], ["O", "2i", 0.2118, 0.2596, 0.4852], ["O", "2i", 0.2386, 0.2904, 0.0116], ["O", "2i", 0.2621, 0.7925, 0.4565], ["O", "2i", 0.2964, 0.7661, 0.0425], ["O", "2i", 0.4539, 0.5432, 0.7648]], "relaxed_in": "r²SCAN", "starting_structure": "a calculated one from the Alexandria database"}, "values": {"sites": {"Ba": {"Vzz_1e21_V_per_m2": 1.95, "asymmetry": 0.91, "isotope": "137Ba", "quadrupole_coupling_size_MHz": 11.1, "highest_NQR_line_MHz": 6.29}, "Sr": {"Vzz_1e21_V_per_m2": -6.83, "asymmetry": 0.39, "isotope": "87Sr", "quadrupole_coupling_size_MHz": 50.4, "highest_NQR_line_MHz": 8.29}, "Y1": {"Vzz_1e21_V_per_m2": -1.93, "asymmetry": 0.67}, "Y2": {"Vzz_1e21_V_per_m2": -1.93, "asymmetry": 0.19}, "Nb1": {"Vzz_1e21_V_per_m2": -2.04, "asymmetry": 0.34, "Vzz_axis": "at 27° to its shortest bond (to O)", "isotope": "93Nb", "quadrupole_coupling_size_MHz": 15.8, "highest_NQR_line_MHz": 2.61}, "Nb2": {"Vzz_1e21_V_per_m2": -2.03, "asymmetry": 0.49, "Vzz_axis": "at 27° to its shortest bond (to O)", "isotope": "93Nb", "quadrupole_coupling_size_MHz": 15.7, "highest_NQR_line_MHz": 2.56}, "O1": {"Vzz_1e21_V_per_m2": -0.78, "asymmetry": 0.46, "isotope": "17O", "quadrupole_coupling_size_MHz": 0.482, "highest_NQR_line_MHz": 0.139}, "O2": {"Vzz_1e21_V_per_m2": -1.0, "asymmetry": 0.81, "isotope": "17O", "quadrupole_coupling_size_MHz": 0.616, "highest_NQR_line_MHz": 0.168}, "O3": {"Vzz_1e21_V_per_m2": -0.99, "asymmetry": 0.66, "isotope": "17O", "quadrupole_coupling_size_MHz": 0.61, "highest_NQR_line_MHz": 0.171}, "O4": {"Vzz_1e21_V_per_m2": -0.81, "asymmetry": 0.56, "isotope": "17O", "quadrupole_coupling_size_MHz": 0.5, "highest_NQR_line_MHz": 0.142}, "O5": {"Vzz_1e21_V_per_m2": -0.78, "asymmetry": 0.51, "isotope": "17O", "quadrupole_coupling_size_MHz": 0.482, "highest_NQR_line_MHz": 0.138}, "O6": {"Vzz_1e21_V_per_m2": -0.66, "asymmetry": 0.92, "isotope": "17O", "quadrupole_coupling_size_MHz": 0.409, "highest_NQR_line_MHz": 0.11}}}, "ground_state": {"method": "r²SCAN", "program": "dft", "energy_above_hull_meV_per_atom": 13, "magnetic_order": "none"}, "notes_on_the_results": {"notes": ["By Löwdin's projections, Nb1's d orbitals hold 3.04 electrons, and dxy + dx²−y² − (dxz + dyz)/2 − dz² is 0.00, with z along the axis of Vzz; Nb2's d orbitals hold 3.04 electrons, and dxy + dx²−y² − (dxz + dyz)/2 − dz² is −0.01, with z along the axis of Vzz. These counts move charge from anions to cations, so they compare only between sites with like neighbours, and to about 0.03 electron. A positive imbalance makes Vzz more positive, but uneven p orbitals, which aren't counted, often outweigh it.", "Where the asymmetry is near 1, Vzz's sign and axis say little."]}, "run_times": {"this_property": ["r²SCAN single point with electric field gradients (20 atoms, 150 k-points): 14 s on 16 vCPUs (AMD EPYC).", "r²SCAN single point (20 atoms, 150 k-points): 25 s on 16 vCPUs (AMD EPYC).", "Together these used 10 vCPU-minutes."]}}